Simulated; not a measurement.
{"formula": "CsNpVBr6", "space_group": "P312", "property": "effective masses", "method": {"name": "r²SCAN+U+rVV10 without spin–orbit coupling or phonons, as the bare bands' conductivity masses, averaged over each edge's carriers at 300 K", "program": "The DFT code and BoltzTraP2 26.3.1"}, "notes": ["A carrier's mass is the harmonic mean over directions.", "The distance to the next band is the least at one k-point, among the states within 0.1 eV of the edge.", "The masses are averaged over magnetic domains.", "The moments are held in their order, which a real crystal may have lost at 300 K. Another order, even of nearly the same energy, can halve or double a heavy mass.", "Values are capped at 50 mₑ. A heavier mass is only rough, and the interpolation's noise can make it far too light.", "These masses can depend strongly on the U, and with the same U two codes differed by a quarter in one of our tests. Real carriers in such a crystal may hop as small polarons, which are left out.", "In reality an actinide's 5f bands are much changed by spin–orbit coupling and by correlation, which are left out, so the figures for any edge that is made of them are only a rough guide.", "The remaining notes are on the crystal's structure and ground state.", "A partly filled 5f shell has several states in r²SCAN, and a calculation can end in one that is up to 0.1 eV per atom above the lowest, with another gap and another ranking of the magnetic orders.", "The ground state's moments on neptunium are the spins alone, without the orbital moments that spin–orbit coupling brings. The real moments on neptunium, and their order, may be quite different, or they may vanish.", "r²SCAN puts the filled 5f levels of neptunium too high and the empty ones too low, so the real gap may be much wider than r²SCAN's, as it was by 1.5 to 2 eV in our tests of three dioxides.", "With spin–orbit coupling a gap in r²SCAN+U+rVV10 is usually too narrow, so it needn't be nearer the real one than the gap without.", "r²SCAN+U+rVV10 can choose the wrong magnetic order, or give one to a crystal that really has none."], "caution": "Some of these results are doubtful; see the notes after them.", "structure": {"cell": {"a": 7.095, "c": 8.128}, "sites": [["Cs", "1a", 0, 0, 0], ["Np", "1d", "1/3", "2/3", 0.5], ["V", "1f", "2/3", "1/3", 0.5], ["Br", "6l", 0.3722, 0.0251, 0.3049]], "relaxed_in": "r²SCAN+U+rVV10 (U = 1 eV on V)", "starting_structure": "a calculated one from the Alexandria database"}, "values": {"electron_mass_mₑ": "over 50", "electron_masses_by_direction_mₑ": {"in the ab plane": "over 50", "along c": "over 50"}, "electron_density_of_states_mass_mₑ": 18, "effective_density_of_conduction_states_at_300_K_per_cm3": 1.9e+21, "distance_to_the_next_conduction_band_of_its_spin_eV": 0.1, "hole_mass_mₑ": "over 50", "hole_masses_by_direction_mₑ": {"in the ab plane": "over 50", "along c": "over 50"}, "hole_density_of_states_mass_mₑ": 15, "effective_density_of_valence_states_at_300_K_per_cm3": 1.5e+21, "distance_to_the_next_valence_band_of_its_spin_eV": 0.1}, "ground_state": {"method": "r²SCAN+U+rVV10", "program": "dft", "energy_above_hull_meV_per_atom": 88, "magnetic_order": "antiferromagnetic"}, "notes_on_the_results": {"notes": ["Electrons: 110 mₑ in the ab plane and 7600 along c, with a harmonic mean of 170. Their density-of-states mass, with all bands and valleys, is 17.7 mₑ. At the edge's own wavevector, the next band of its spin lies 0.12 eV higher. Among the states within 0.1 eV of the edge, that vertical distance falls to about 0.10 eV.", "Holes: 70 mₑ in the ab plane and 2300 along c, with a harmonic mean of 100. Their density-of-states mass, with all bands and valleys, is 15.1 mₑ. At the edge's own wavevector, the next band of its spin lies 0.16 eV lower. Among the states within 0.1 eV of the edge, that vertical distance falls to about 0.10 eV.", "The gap of these bands, 1.91 eV, is well under HSE06's, 3.75, so their edges may be other states than the real ones, or have other shapes.", "The magnetic cell is twice as large as the crystal's primitive cell. That folds the bands, so the next band can be the same one, brought from another wavevector.", "The remaining notes are on the crystal's structure and ground state.", "In its magnetic order, a distortion strains the crystal by up to 1.3% and shifts atoms by up to 0.07 Å, which is averaged out in the structure that is given."], "on_the_method": {"known_error": "We have no test on magnets or on bands as narrow as its electrons' and holes', whose masses depend strongly on the functional and the U, and whose real carriers often hop as small polarons."}}, "run_times": {"this_property": ["r²SCAN+U+rVV10 single point with band energies, 4 runs (18 atoms, 72 k-points, spin-polarised): from 80 s (bands at 27 k-points) to 8.0 min (bands at 320 k-points) on 16 vCPUs, summing to 17 min.", "BoltzTraP2, band interpolation and Boltzmann transport (18 atoms, 14 bands, 27 irreducible k-points): 3 s on 4 vCPUs (AMD EPYC).", "Together these used 4.5 vCPU-hours."]}}